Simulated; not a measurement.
{"formula": "Sr2Y2Cu2O7", "space_group": "Ima2", "property": "magnetic ground state among collinear orders", "method": {"name": "r²SCAN+U (U = 3 eV on Cu)", "program": "dft", "known_error": "It can choose the wrong order, or give one to a crystal that really has none, and on three antiferromagnets of divalent Cu in our tests, r²SCAN with a U made the strongest coupling 1.3 to 1.9 times the measured one. Its competing phases and elements may have used any of our builds. Put on one zero, their energies agreed within 0.13 meV per atom in nine of ten, but about one magnetic run in fifty ended in another state."}, "notes": ["The moments are spins alone, and a site's is that within a sphere whose radius is about 0.4 of its atom's shortest bond.", "In our tests on ten oxides and oxychlorides of divalent Cu, the gap in r²SCAN with a U missed measured ones by 0.4 eV on average, and was from 1.0 too narrow to 0.4 too wide."], "caution": "Some of these results are doubtful; see the notes after them.", "structure": {"cell": {"a": 24.446, "b": 5.384, "c": 5.361}, "sites": [["Sr", "8c", 0.1406, 0.0076, 0], ["Y", "4a", 0, 0, 0.0065], ["Y", "4b", 0.25, 0.5376, 0.958], ["Cu", "8c", 0.0691, 0.4999, 0.0059], ["O", "4b", 0.25, 0.5595, 0.5412], ["O", "8c", 0.0582, 0.2503, 0.2566], ["O", "8c", 0.0604, 0.7508, 0.2553], ["O", "8c", 0.1643, 0.0241, 0.5191]], "relaxed_in": "r²SCAN+U (U = 3 eV on Cu)", "starting_structure": "a calculated one from the Alexandria database"}, "values": {"magnetic_order": "antiferromagnetic", "kind_of_order_is_decided_in_this_method": true, "net_moment_μB_per_formula_unit": 0.0, "site_moments_μB": {"Cu": [0.6, -0.6]}, "list_of_orders": [{"order": "the ground state's order (spins opposed in all of the Cu–Cu pairs at 3.45 Å, all at 3.80 Å and none at 8.79 Å)", "energy_meV_per_magnetic_atom": -169}, {"order": "spins opposed in all of the Cu–Cu pairs at 3.45 Å, all at 3.80 Å and all at 8.79 Å", "energy_meV_per_magnetic_atom": -169}, {"order": "spins opposed in none of the Cu–Cu pairs at 3.45 Å, all at 3.80 Å and all at 8.79 Å", "energy_meV_per_magnetic_atom": -165}, {"order": "spins opposed in none of the Cu–Cu pairs at 3.45 Å, all at 3.80 Å and none at 8.79 Å", "energy_meV_per_magnetic_atom": -165}, {"order": "parallel spins", "energy_meV_per_magnetic_atom": 0}]}, "ground_state": {"method": "r²SCAN+U", "program": "dft", "energy_above_hull_meV_per_atom": 75}, "notes_on_the_results": {"notes": ["By their coarse meshes of k-points, the list's energies can be several meV off.", "Spins are opposed in all of the Cu–Cu pairs at 3.38 Å and in all at 3.80 Å. The pairs that O bridges at over 140° are Cu–O–Cu at 3.80 Å (164 to 167°), all opposed.", "This is the lowest state found from 14 collinear starts. The list's distances and energies, per Cu, are from rougher runs with fewer k-points, on the structure relaxed from parallel spins. With the two compared states relaxed and with the full k-points, this state lies 175 meV per Cu below parallel spins. The list leaves out further states, from −114 up. In the list, the state at 0 is a metal.", "The electrons with a U may settle in several states, and this is the lowest that a search found in this cell."]}}